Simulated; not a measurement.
{"material": "amorphous SiO₂/largely crystalline HfO₂ with an oxide layer of 75% Ga and 25% Ba", "family": "dipole layers between amorphous silica and largely crystalline hafnia", "design": {"dopant": "Ga", "codopant": "Ba", "share": 25}, "added_cations_1e14_per_cm2": {"Ba": 1.81, "Ga": 5.44}, "method": "Learned potentials made this structure. NEP89 quenched the two films, and PET-MAD relaxed them, and then, with every mass set to 25 u, melted the middle of the stack at 5000 K, held it at 3200 K for 4.5 ps, cooled it to 1400 K in 9 ps and then to 100 K, and relaxed it. r²SCAN at 500 eV (PAW, Γ point, dipole correction) then relaxed it for up to 12 steps, towards 0.12 eV/Å. Atoms tagged 0 stayed where the potentials put them, and those tagged 2 moved as one body. The undoped stacks' and crystalline oxides' values were calculated beforehand in the DFT code, with the same PAW files. A threshold shift is the vacuum step of a blank, which is the same stack with a layer of HfO₂, less this stack's.", "check_against_measurements": "This method missed its check: for six elements, differences between mean shifts were 0.32 V off, where 0.25 was allowed and predicting no change gives 0.44. That supports a large change's direction, and not its size. The other quantities are unchecked. No measured shift was compared for Ba. No measured shift was compared for Ga.", "limits": "There is no silicon channel, gate metal or fixed charge, and the layer was put at the interface by hand. The potentials have no explicit long-range electrostatics. PET-MAD's energies favour large dipoles more than r²SCAN's do, so it probably exaggerates differences between layers. The slab's free faces can set its gap. The melt's height is fixed by an assumed volume for each oxide, which the added thickness mostly repeats.", "note": "This is one small glass. Its step scatters from glass to glass by 0.6 to 1.2 V, depending on the layer, so only the mean of many is a prediction. A state's shares are as the DFT code divides it among the atoms, and another division would give other shares.", "zero_of_the_shifts": "The blank only adds HfO₂ to HfO₂, which should shift nothing, yet its vacuum step lies 0.26 ± 0.05 V from that of the stack with no layer, for an unknown cause. So the zero of these shifts is unsure by about that much, and those from the blank were mostly more negative than the measured ones.", "threshold_shift_of_all_cells_V": {"mean": -0.39, "standard_error": 0.079, "cells": 128, "mean_from_the_stack_with_no_layer": -0.126}, "r2SCAN": {"vacuum_step_hafnia_less_silica_eV": -0.094, "slab_gap_eV": 3.344, "highest_filled_state_shares": {"Si": 0.0, "O": 0.95, "Hf": 0.05, "Ga": 0.0, "Ba": 0.0}, "lowest_empty_state_shares": {"Si": 0.12, "O": 0.61, "Hf": 0.03, "Ga": 0.22, "Ba": 0.03}, "threshold_shift_V": -1.989, "largest_force_left_eV_per_angstrom": 0.11, "dopants": {"Ba": {"effective_coordination_number": 5.6, "oxygen_bond_angstrom": 2.778, "share_of_its_oxygens_on_Si": 0.67, "share_of_its_oxygens_on_Hf": 0.42}, "Ga": {"effective_coordination_number": 3.74, "oxygen_bond_angstrom": 1.853, "share_of_its_oxygens_on_Si": 0.4, "share_of_its_oxygens_on_Hf": 0.55}}, "Si_O_Si_bridges": 43, "oxygens_on_one_Si": 10, "O_O_bonds": 0}, "structure_from_the_learned_potentials": {"cell_angstrom": [10.5, 10.5, 29.0], "elements": "Si Si Si O O Si O Si O O O O O Si O Si O Si O O O Si O O Si O O O O O Si Si Si O Si Si O Si O O O O Si O Si O O O O O Si Si O O O Si Si O O O Si O O Si O O O O O O O O Hf O O O Hf O O O O O O O O O O O Hf Hf O O O O Hf O Hf Hf Hf Hf Hf O O O O Hf O Hf O Hf Hf O O O O Hf O O Hf O Hf Hf Hf O O Hf Hf O Hf Hf O O O O Hf O O O O O O O O O Ga Ba O O O O O Ga O Ba O O Ga Ga O O Ga Ga O", "tags": "1000001001111010101000100000111111001100000110100011111111101111011010001222122122122221111112211121212112121222112111222112211122122121112212211111111111111111111", "positions_angstrom": [[4.364, 6.141, 12.032], [4.351, 6.326, 8.955], [2.448, 8.462, 8.106], [2.838, 4.144, 6.266], [7.627, 9.33, 5.408], [5.653, 1.527, 7.855], [5.181, 0.776, 9.163], [7.677, 0.293, 6.103], [6.146, 0.677, 6.536], [9.782, 0.963, 15.305], [7.044, 8.208, 11.854], [3.897, 6.274, 10.501], [4.219, 7.587, 12.723], [7.079, 5.138, 6.208], [7.406, 3.061, 11.898], [1.261, 4.443, 6.516], [0.031, 6.869, 10.762], [0.442, 7.311, 6.457], [4.805, 9.364, 10.812], [1.574, 8.473, 6.723], [0.241, 3.421, 5.715], [9.214, 2.897, 6.031], [8.603, 5.75, 12.352], [8.537, 1.519, 5.372], [8.112, 7.9, 6.038], [5.745, 7.101, 8.797], [7.882, 7.853, 7.659], [10.353, 6.924, 7.908], [10.214, 4.331, 10.498], [8.917, 1.068, 12.724], [10.417, 7.763, 9.346], [7.909, 1.586, 11.484], [7.327, 6.62, 11.612], [9.437, 8.92, 9.735], [7.291, 6.694, 8.648], [4.309, 4.074, 6.944], [5.518, 9.638, 13.461], [4.809, 8.188, 14.119], [3.362, 9.729, 8.454], [4.557, 2.524, 7.257], [8.149, 4.062, 5.647], [8.451, 0.153, 7.52], [8.473, 1.536, 8.389], [6.76, 0.416, 11.574], [4.046, 10.37, 9.774], [7.405, 5.312, 7.8], [1.444, 8.405, 9.382], [3.285, 7.091, 8.02], [7.002, 2.208, 8.459], [9.685, 7.836, 5.604], [6.038, 9.517, 11.86], [10.181, 5.538, 11.578], [7.881, 6.449, 10.108], [3.429, 5.129, 12.86], [9.226, 3.291, 14.131], [8.844, 1.713, 14.271], [2.046, 2.045, 10.952], [8.703, 1.374, 10.055], [1.596, 1.716, 12.458], [4.376, 4.826, 8.379], [2.036, 5.064, 13.736], [6.0, 5.76, 12.009], [1.878, 3.648, 14.454], [0.911, 3.664, 9.585], [0.984, 4.418, 8.136], [2.335, 3.622, 10.498], [0.802, 2.014, 9.804], [9.368, 2.627, 7.629], [6.052, 7.28, 14.532], [7.318, 6.586, 5.474], [1.026, 5.926, 5.878], [5.529, 4.662, 6.019], [9.112, 1.204, 18.354], [3.868, 6.384, 21.806], [6.355, 1.138, 23.565], [3.868, 9.884, 21.807], [6.796, 3.031, 19.5], [6.398, 6.385, 21.608], [1.151, 6.38, 21.629], [5.225, 4.724, 19.956], [6.354, 4.636, 23.562], [3.556, 1.131, 23.626], [4.944, 2.521, 18.81], [8.795, 8.132, 23.628], [1.11, 4.631, 23.585], [6.355, 8.141, 23.558], [9.125, 2.878, 21.813], [0.177, 4.716, 19.942], [4.126, 8.325, 18.523], [1.376, 9.866, 19.45], [5.303, 7.775, 19.973], [10.44, 8.237, 19.759], [7.04, 4.672, 15.022], [6.397, 9.892, 21.604], [2.407, 6.382, 23.208], [2.551, 8.137, 19.868], [2.092, 7.692, 16.209], [1.415, 6.358, 19.551], [10.242, 1.129, 22.108], [1.3, 2.956, 19.391], [7.648, 9.883, 23.193], [7.196, 1.782, 14.65], [1.152, 9.883, 21.627], [2.46, 9.255, 17.602], [8.73, 7.023, 16.255], [2.407, 2.88, 23.208], [4.739, 3.199, 16.402], [10.24, 4.629, 22.111], [7.822, 1.39, 19.784], [7.648, 6.382, 23.195], [2.407, 9.882, 23.209], [9.124, 9.88, 21.811], [0.06, 10.175, 17.794], [2.464, 1.085, 19.139], [6.4, 2.881, 21.605], [4.118, 4.491, 18.18], [7.63, 2.652, 17.5], [10.415, 2.701, 17.965], [7.648, 2.879, 23.194], [3.555, 8.132, 23.624], [4.986, 4.634, 22.089], [3.787, 1.432, 17.537], [6.73, 6.204, 19.592], [1.152, 2.876, 21.626], [3.87, 2.883, 21.809], [6.827, 6.638, 16.253], [9.473, 8.209, 17.797], [1.906, 6.15, 14.91], [4.985, 8.136, 22.087], [4.988, 1.134, 22.088], [5.327, 0.501, 16.203], [1.111, 8.133, 23.585], [8.794, 4.629, 23.626], [3.4, 6.53, 17.654], [10.241, 8.132, 22.11], [7.889, 4.628, 19.734], [0.015, 1.076, 19.974], [2.581, 3.172, 17.709], [1.112, 1.133, 23.585], [8.798, 1.128, 23.627], [2.62, 4.747, 19.567], [9.125, 6.381, 21.816], [3.554, 4.633, 23.623], [4.843, 10.282, 18.544], [5.491, 0.902, 14.456], [10.323, 4.558, 16.295], [0.718, 5.325, 12.765], [8.102, 9.986, 17.554], [0.656, 6.859, 17.633], [5.812, 8.159, 17.139], [2.98, 0.771, 10.567], [6.298, 9.948, 17.441], [2.294, 1.047, 15.715], [0.16, 9.919, 11.59], [3.678, 8.473, 15.166], [8.009, 7.406, 18.739], [2.578, 2.002, 14.123], [6.536, 3.201, 16.14], [4.271, 1.771, 13.529], [0.657, 8.839, 15.468], [0.77, 0.058, 16.042], [7.741, 4.121, 13.389], [6.079, 5.378, 17.644]]}, "structure_after_r2SCAN": {"cell_angstrom": [10.5, 10.5, 29.0], "elements": "Si Si Si O O Si O Si O O O O O Si O Si O Si O O O Si O O Si O O O O O Si Si Si O Si Si O Si O O O O Si O Si O O O O O Si Si O O O Si Si O O O Si O O Si O O O O O O O O Hf O O O Hf O O O O O O O O O O O Hf Hf O O O O Hf O Hf Hf Hf Hf Hf O O O O Hf O Hf O Hf Hf O O O O Hf O O Hf O Hf Hf Hf O O Hf Hf O Hf Hf O O O O Hf O O O O O O O O O Ga Ba O O O O O Ga O Ba O O Ga Ga O O Ga Ga O", "tags": "1000001001111010101000100000111111001100000110100011111111101111011010001222122122122221111112211121212112121222112111222112211122122121112212211111111111111111111", "positions_angstrom": [[4.397, 6.08, 11.96], [4.351, 6.326, 8.955], [2.448, 8.462, 8.106], [2.838, 4.144, 6.266], [7.627, 9.33, 5.408], [5.653, 1.527, 7.855], [5.191, 0.766, 9.149], [7.677, 0.293, 6.103], [6.146, 0.677, 6.536], [9.738, 0.867, 15.192], [7.086, 8.15, 11.773], [3.849, 6.251, 10.465], [4.224, 7.527, 12.632], [7.079, 5.138, 6.208], [7.482, 2.961, 11.752], [1.261, 4.443, 6.516], [0.118, 6.719, 10.663], [0.442, 7.311, 6.457], [4.845, 9.303, 10.731], [1.574, 8.473, 6.723], [0.241, 3.421, 5.715], [9.214, 2.897, 6.031], [8.637, 5.678, 12.264], [8.537, 1.519, 5.372], [8.112, 7.9, 6.038], [5.745, 7.101, 8.797], [7.882, 7.853, 7.659], [10.353, 6.924, 7.908], [10.121, 4.194, 10.403], [8.999, 0.925, 12.602], [10.439, 7.754, 9.372], [8.0, 1.478, 11.386], [7.355, 6.564, 11.562], [9.478, 8.856, 9.928], [7.291, 6.694, 8.648], [4.309, 4.074, 6.944], [5.568, 9.605, 13.324], [4.902, 8.163, 13.972], [3.362, 9.729, 8.454], [4.557, 2.524, 7.257], [8.149, 4.062, 5.647], [8.451, 0.153, 7.52], [8.473, 1.536, 8.389], [6.821, 0.348, 11.434], [4.068, 10.345, 9.756], [7.405, 5.312, 7.8], [1.458, 8.4, 9.379], [3.285, 7.091, 8.02], [7.002, 2.208, 8.459], [9.685, 7.836, 5.604], [6.101, 9.464, 11.749], [10.176, 5.416, 11.458], [7.928, 6.408, 10.067], [3.501, 5.01, 12.746], [9.317, 3.187, 13.925], [8.864, 1.636, 14.105], [1.949, 1.905, 10.854], [8.781, 1.334, 9.977], [1.487, 1.526, 12.354], [4.376, 4.826, 8.379], [2.074, 4.941, 13.538], [6.017, 5.7, 11.877], [1.906, 3.544, 14.276], [0.87, 3.577, 9.53], [0.984, 4.418, 8.136], [2.232, 3.52, 10.521], [0.81, 1.922, 9.617], [9.368, 2.627, 7.629], [6.154, 7.241, 14.305], [7.318, 6.586, 5.474], [1.026, 5.926, 5.878], [5.529, 4.662, 6.019], [9.124, 1.102, 17.91], [3.871, 6.266, 21.394], [6.358, 1.02, 23.153], [3.871, 9.766, 21.395], [6.83, 2.895, 19.129], [6.401, 6.267, 21.196], [1.154, 6.262, 21.217], [5.225, 4.624, 19.53], [6.358, 4.518, 23.15], [3.559, 1.012, 23.214], [4.991, 2.431, 18.392], [8.798, 8.014, 23.216], [1.113, 4.513, 23.173], [6.358, 8.023, 23.146], [9.128, 2.759, 21.401], [0.183, 4.624, 19.476], [4.13, 8.226, 18.155], [1.374, 9.774, 19.081], [5.33, 7.655, 19.56], [10.38, 8.106, 19.373], [7.174, 4.693, 14.785], [6.4, 9.773, 21.192], [2.41, 6.264, 22.796], [2.538, 8.039, 19.486], [2.087, 7.66, 15.851], [1.44, 6.256, 19.154], [10.246, 1.011, 21.696], [1.306, 2.853, 19.009], [7.651, 9.764, 22.781], [7.228, 1.768, 14.384], [1.155, 9.764, 21.215], [2.45, 9.202, 17.243], [8.871, 7.141, 15.725], [2.41, 2.762, 22.796], [4.707, 3.13, 15.984], [10.243, 4.511, 21.699], [7.829, 1.242, 19.342], [7.651, 6.264, 22.783], [2.41, 9.764, 22.797], [9.127, 9.762, 21.399], [0.069, 10.025, 17.395], [2.482, 0.972, 18.813], [6.403, 2.762, 21.193], [4.093, 4.392, 17.774], [7.69, 2.617, 17.137], [10.469, 2.566, 17.555], [7.651, 2.761, 22.782], [3.558, 8.014, 23.212], [4.989, 4.516, 21.677], [3.79, 1.3, 17.205], [6.705, 6.035, 19.215], [1.155, 2.758, 21.214], [3.874, 2.765, 21.397], [6.994, 6.625, 16.004], [9.453, 8.121, 17.445], [1.93, 6.08, 14.65], [4.988, 8.017, 21.675], [4.99, 1.016, 21.676], [5.346, 0.425, 15.933], [1.114, 8.015, 23.173], [8.797, 4.511, 23.214], [3.389, 6.438, 17.289], [10.244, 8.014, 21.698], [7.894, 4.511, 19.42], [0.007, 0.953, 19.55], [2.595, 3.055, 17.363], [1.114, 1.015, 23.173], [8.8, 1.01, 23.215], [2.635, 4.649, 19.192], [9.128, 6.263, 21.404], [3.557, 4.515, 23.211], [4.828, 10.178, 18.242], [5.537, 0.958, 14.231], [10.336, 4.513, 16.016], [0.739, 5.176, 12.61], [8.098, 9.834, 17.232], [0.668, 6.845, 17.228], [5.809, 8.078, 16.809], [3.002, 0.727, 10.543], [6.296, 9.856, 17.151], [2.353, 0.969, 15.462], [0.307, 9.485, 12.084], [3.76, 8.433, 15.008], [7.916, 7.085, 18.04], [2.62, 1.926, 13.89], [6.501, 3.391, 15.98], [4.278, 1.682, 13.231], [0.856, 8.892, 14.825], [0.833, -0.017, 15.728], [7.814, 4.006, 13.215], [6.122, 5.162, 17.192]]}, "run_times": ["melt and quench of 2 cells with the learned potential PET-MAD, 64 runs (163 atoms): 2,168 to 7,586 s each on 4 vCPUs (AMD EPYC, Intel Xeon).", "r²SCAN relaxation, 128 runs (163 atoms): 116 to 710 s each on 16 vCPUs (AMD EPYC, Intel Xeon).", "HSE06 single point, 4 runs (163 atoms): 454 to 679 s each on 16 vCPUs (AMD EPYC)."]}